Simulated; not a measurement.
{"formula": "V4ZnAl", "space_group": "P4/mmm", "property": "plasma frequency and Fermi velocity", "method": {"name": "r²SCAN", "program": "The DFT code and BoltzTraP2 26.3.1", "known_error": "In our tests on 28 metals, its plasma frequencies missed the measured ones by 13% in the median and were mostly too high, most of all in the magnets Fe and FeSn, at 1.7 and 2.6 times the measured."}, "notes": ["BoltzTraP2 interpolated the bands from 330 irreducible k-points. The sums over the Fermi surface are at 300 K, without spin–orbit coupling. The plasma frequency is Drude's, unscreened. All electrons are taken to have one mean free path λ, which isn't calculated. Correlations that make electrons heavier are left out.", "These are the figures of the magnetic order that is given, and can change much with that order.", "The remaining notes are on the crystal's structure and ground state.", "r²SCAN can give a metal moments that are too large, or that the real one lacks, and can choose the wrong order."], "structure": {"cell": {"a": 3.097, "c": 8.744}, "sites": [["V", "2g", 0, 0, 0.3193], ["V", "2h", 0.5, 0.5, 0.1688], ["Zn", "1a", 0, 0, 0], ["Al", "1d", 0.5, 0.5, 0.5]], "relaxed_in": "r²SCAN", "starting_structure": "a calculated one from the Alexandria database"}, "values": {"plasma_frequency_eV": 2.59, "rms_fermi_velocity_1e5_m_per_s": 2.65, "resistivity_times_mean_free_path_1e-16_ohm_m2": 20.8, "lowest_plasma_frequency_eV": 0.96, "highest_plasma_frequency_eV": 3.1, "resistivity_times_mean_free_path_along_best_axis_1e-16_ohm_m2": 14.6, "resistivity_times_mean_free_path_along_worst_axis_1e-16_ohm_m2": 138}, "ground_state": {"method": "r²SCAN", "program": "dft", "energy_above_hull_meV_per_atom": 124, "magnetic_order": "antiferromagnetic"}, "notes_on_the_results": {"notes": ["The plasma frequency is 3.10 eV in the ab plane and 0.96 along c, with a root mean square of 2.59. On their own k-mesh, these sums have 0.51 states per eV and atom at the Fermi level.", "The resistivity times λ is 14.6 × 10⁻¹⁶ Ω m² in the ab plane and 138 along c, with a harmonic mean of 20.8."]}, "run_times": {"this_property": ["r²SCAN single point with band energies, 5 runs (12 atoms, 484 k-points, spin-polarised): from 12 s (bands at 63 k-points) to 34 s (bands at 320 k-points) on 16 vCPUs (AMD EPYC), summing to 2.0 min.", "BoltzTraP2, band interpolation and Boltzmann transport, 3 runs (12 atoms, 26 bands): from 5 s (63 irreducible k-points) to 7 s (330 irreducible k-points) on 4 vCPUs (Intel Xeon), summing to 18 s.", "Together these used 34 vCPU-minutes."]}}